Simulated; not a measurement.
{"formula": "Fr2NaEuBr6", "space_group": "Fm-3m", "property": "Bader charges", "method": {"name": "r²SCAN+rVV10, with Bader's analysis of the density", "program": "our DFT code", "known_error": "In our tests on over 100 crystals, our DFT code's and VASP's mean charges of an element differed by 0.01 e in the median, and by about 0.3 e at most, in perchlorates, where our DFT code's match a calculation with all the electrons."}, "notes": ["A Bader charge is not an oxidation state: in a salt it's usually smaller, and in an alloy it also counts how the atoms share the space.", "Our own script averages the atoms' charges, and gives any maximum of the density on a bond between two like atoms of a non-metal or metalloid to those atoms.", "The values leave out spin–orbit coupling.", "The remaining notes are on the crystal's structure and ground state.", "Nearly all the compounds of Fr from which the hull is built are copies of like elements' compounds, so a missing competing phase is likelier than usual.", "r²SCAN puts Eu's filled 4f levels too high, which narrows the gap of a compound of divalent Eu or closes it, and its volume can be 5% too small. It also binds trivalent Eu too weakly, by about 0.6 eV for each Eu atom beyond its usual error, in our test against measurement.", "Beside the open 4f shell of trivalent Ce, Eu or Yb, the gap in r²SCAN+rVV10 usually opens at the 4f levels, and was 4 to 8 times too narrow in our tests on five oxides.", "r²SCAN+rVV10 can choose the wrong magnetic order, or give one to a crystal that really has none."], "caution": "The crystal's structure or ground state is in some doubt; see the notes after the results.", "structure": {"cell": {"a": 11.348}, "sites": [["Fr", "8c", 0.25, 0.25, 0.25], ["Na", "4a", 0, 0, 0], ["Eu", "4b", 0.5, 0.5, 0.5], ["Br", "24e", 0.2509, 0, 0]], "relaxed_in": "r²SCAN+rVV10", "starting_structure": "a guess, made by putting other elements into another crystal's structure, with its cell estimated from like compounds, by learned potentials and a fit to DFT's volumes"}, "values": {"mean_charges_e": {"Fr": 0.87, "Na": 0.87, "Eu": 1.86, "Br": -0.75}, "mean_basin_volumes_Å3": {"Fr": 45.3, "Na": 8.9, "Eu": 17.6, "Br": 41.3}}, "ground_state": {"method": "r²SCAN+rVV10", "program": "our DFT code", "energy_above_hull_meV_per_atom": 0, "magnetic_order": "antiferromagnetic", "kind_of_order_is_decided_in_this_method": false}, "notes_on_the_results": {"notes": ["The remaining notes are on the crystal's structure and ground state.", "Its Eu has a moment of about 6 μB, which marks it as trivalent, or nearly so. The real trivalent ion has no moment in its ground state, since its orbital moment, which is left out here, cancels its spin. r²SCAN+rVV10 also puts its one empty majority-spin 4f level at or just above the Fermi level, which closes any real gap or makes it far too narrow.", "The magnetic order is undecided, since the lowest states are too close to rank with confidence. The spins lie 8.0 Å or more apart and hardly couple, so they would be paramagnetic at all but the lowest temperatures.", "A distortion to a lower symmetry strains the crystal by up to 1.3%, which is averaged out in the structure that is given."]}, "run_times": {"this_property": ["Our DFT code, r²SCAN+rVV10 single point with Bader charges (20 atoms, 64 k-points, spin-polarised): 76 s on 16 vCPUs (AMD EPYC)."]}}